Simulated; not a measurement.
{"formula": "Cr5Ga", "space_group": "Cmmm", "property": "magnetic ordering temperature, exchange couplings and magnons", "method": {"name": "r²SCAN linear response, with a classical Monte Carlo", "program": "The DFT code and UppASD 6.0.2"}, "notes": ["The spins are turned slightly, with all the electrons free to relax, and the energy is mapped on E = −Σ J e·e over pairs of unit vectors, so a positive J favours parallel spins.", "The Curie–Weiss temperature is much rougher than an ordering temperature, and can have the wrong sign where couplings compete.", "A coupling's neighbours are the number of such pairs that an atom of its first site has, on average.", "With the same couplings, quantum spins S would have mean-field and Curie–Weiss temperatures (S + 1)/S times as large as these classical ones.", "An element's sites are numbered as they come in the structure.", "The remaining notes are on the crystal's structure and ground state.", "r²SCAN puts the magnetic metals Cr, Fe and Co too low in energy beside many of their compounds, so one that has been made can seem unstable, most of all where that element is among its competing phases.", "r²SCAN can choose the wrong magnetic order, or give one to a crystal that really has none."], "caution": "Some of these results are doubtful; see the notes after them.", "values": {"neel_temperature_K": 3170, "mean_field_temperature_K": 4400, "curie_weiss_temperature_K": -5090, "model_keeps_the_order": true, "magnon_bandwidth_meV": 931, "fastest_magnon_speed_km_per_s": 200, "mean_spins_with_what_they_induce_μB": {"Cr1": 2.75, "Cr2": 2.6, "Cr3": 2.48}, "chief_couplings": [{"pair": "Cr3–Cr3", "distance_Å": 2.5, "neighbours": 2, "spins": "opposed", "J_meV": -226.3}, {"pair": "Cr3–Cr3", "distance_Å": 3.1, "neighbours": 1, "spins": "parallel", "J_meV": -20.2}, {"pair": "Cr2–Cr3", "distance_Å": 2.52, "neighbours": 2, "spins": "opposed", "J_meV": -191.5}, {"pair": "Cr2–Cr2", "distance_Å": 2.53, "neighbours": 2, "spins": "opposed", "J_meV": -171.6}, {"pair": "Cr1–Cr2", "distance_Å": 2.6, "neighbours": 4, "spins": "opposed", "J_meV": -172.6}, {"pair": "Cr1–Cr2", "distance_Å": 2.93, "neighbours": 2, "spins": "parallel", "J_meV": 6.6}, {"pair": "Cr1–Cr3", "distance_Å": 2.62, "neighbours": 4, "spins": "opposed", "J_meV": -160.3}, {"pair": "Cr1–Cr3", "distance_Å": 4.16, "neighbours": 8, "spins": "parallel", "J_meV": -12.5}]}, "structure": {"cell": {"a": 4.211, "b": 8.909, "c": 4.22}, "sites": [["Cr", "2a", 0, 0, 0], ["Cr", "4i", 0, 0.3292, 0], ["Cr", "4j", 0, 0.1739, 0.5], ["Ga", "2c", 0.5, 0, 0.5]], "relaxed_in": "r²SCAN", "starting_structure": "a calculated one from the Alexandria database"}, "ground_state": {"method": "r²SCAN", "program": "dft", "energy_above_hull_meV_per_atom": 5, "magnetic_order": "antiferromagnetic"}, "notes_on_the_results": {"notes": ["Its ordering temperature is far above any that has been measured, so it is probably much too high.", "In this calculation it is an insulator, with a gap of 0.20 eV. That is judged on a k-mesh, between whose points so narrow a gap may close.", "All of one atom's couplings add up to: Cr1 +1290, Cr2 +1080, Cr3 +1110 meV. In such a sum each counts as positive where it favours this order. The model fades them out between 7 and 14 Å, and each sum is of the faded ones, though the chief couplings are given whole. In the model, parallel spins lie 1220 meV per spin above this order, with the structure held.", "In the model this order is stable against every small turn, so no spiral, canting or other order lies lower.", "The magnons are from linear spin-wave theory without anisotropy. The highest magnons lie above this calculation's gap of about 0.20 eV, though the theory assumes that they lie far below the electrons' own excitations. So their bandwidth may be far too high.", "The response is on a k-mesh of 160 points, with a smearing of 0.05 eV. The DFT code warned that this smearing is too wide for a gap on that mesh, so the couplings may be far from those at 0 K.", "For Cr, Mn, Fe and Ni, r²SCAN's couplings are usually too strong (judging by Alaei et al., arXiv:2504.15764). Classical spins order too low, which partly hides that in the temperature.", "The remaining notes are on the crystal's structure and ground state.", "Calculated moments can open a gap as narrow as this crystal's in one that is really a metal, as r²SCAN's do in TaSe₂, though a real gap may also be wider."]}, "run_times": {"this_property": ["r²SCAN single point (12 atoms, 100 k-points, spin-polarised, light settings): 15 s on 4 vCPUs (AMD EPYC).", "r²SCAN single point with exchange couplings (12 atoms, 160 k-points, spin-polarised): 5.2 min on 16 vCPUs (Intel Xeon).", "UppASD, classical Heisenberg Monte Carlo temperature scan with the model's ground state and spin waves (10 spins and 3,710 couplings per cell, supercells of some thousands of spins): 8.2 min on 2 vCPUs (AMD EPYC).", "Together these used 1.7 vCPU-hours."]}}